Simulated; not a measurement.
{"formula": "ZrTa2C3", "space_group": "Immm", "property": "optical response and colour of a metal", "method": {"name": "r²SCAN", "program": "dft", "known_error": "In our tests on 21 metals, its reflectance near 633 nm missed the measured one by 4 percentage points in the median, but by 19 to 28 in copper, TiN and AuAl₂, and in an earlier test by 38 in VN."}, "notes": ["The spectrum is that of independent particles, without local fields or spin–orbit coupling. The free electrons' damping isn't calculated, but taken as 0.1 eV. The transitions between bands are smeared by 0.1 eV, and their lifetimes, which would smooth peaks and dips, are left out.", "A reflectance is a flat surface's at normal incidence, and the colour is that of its mirror reflection in daylight. They and ε are means over polarisations. The film is free-standing and has that mean ε, and the sunlight is AM1.5G. The sphere is far smaller than the wavelength, and a value for a range is a mean over photon energy. The dip is the lowest clear local minimum from 390 to 750 nm, and its place is only rough.", "The lowest plasmon is taken as the first energy at which ε₁ rises through zero with an ε₂ under 2, or under 5 if that zero is sharp. The strongest peak of energy loss can lie far higher. Over 8 eV ε₁ often grazes zero, so the plasmon can be many eV wide, and another zero could have counted. Its energy hasn't been tested against measurement."], "values": {"unscreened_plasma_energy_of_free_electrons_eV": 6.79, "least_unscreened_plasma_energy_over_polarisations_eV": 6.4, "polarisation_of_plasmon_and_onset": "none, as they are those of the mean ε", "lowest_plasmon_eV": 22.52, "interband_onset_eV": null, "reflectance_percent": {"450 nm": 26, "550 nm": 30, "633 nm": 51, "650 nm": 55}, "permittivity_at_633_nm": {"ε1": -3.6, "ε2": 6.2}, "dip_in_reflectance": {"wavelength_nm": 490, "reflectance_percent": 25}, "interband_ε2": {"0.5 eV": 48, "0.75 eV": 18, "1 eV": 11, "1.25 eV": 9.2, "1.5 eV": 8.3, "2 eV": 5.4, "3 eV": 5.6, "5 eV": 14}, "plasmonic_quality_−ε1/ε2_at_633_nm": 0.59, "colour_CIELAB": {"L*": 64, "a*": 16, "b*": 12, "C*": 19}, "sunlight_absorbed_by_an_opaque_piece_percent": 40, "daylight_through_a_10_nm_film_percent": 58, "width_of_hyperbolic_range_eV": 0.0, "absorption_of_a_small_sphere_in_water_um2_per_um3": {"400 to 700 nm": 23, "700 to 1350 nm": 6.9}, "mean_interband_ε2_from_800_to_2500_nm": 15}, "structure": {"cell": {"a": 3.204, "b": 4.54, "c": 9.624}, "sites": [["Zr", "2a", 0, 0, 0], ["Ta", "4i", 0, 0, 0.3347], ["C", "2d", 0.5, 0, 0.5], ["C", "4j", 0.5, 0, 0.1728]], "relaxed_in": "r²SCAN", "starting_structure": "a calculated one from the Alexandria database"}, "ground_state": {"method": "r²SCAN", "program": "dft", "energy_above_hull_meV_per_atom": 11, "magnetic_order": "none"}, "notes_on_the_results": {"notes": ["The free electrons' plasma energy is 6.79 eV (6.9 along a, 7.1 along b and 6.4 along c). The mean ε₁ first rises through zero at 2.21 eV, but with an ε₂ of 5.4 that is too damped to count as a plasmon. The lowest zero that is sharp, or has little loss, is the plasmon at 22.52 eV.", "Up to 8 eV, the mean ε₂ of the transitions between bands has a local peak of 16 at 4.7 eV. It is already over 1 at 0.3 eV, the lowest energy that is looked at, so no onset is given. A clear window, in which it stays under 1 just above the plasmon, is looked for only where the plasmon lies under 5 eV.", "At 633 nm, depending on the polarisation, it reflects 50% along a, 49% along b and 54% along c, a contrast of 5 points.", "Between 0.5 and 5 eV, a small sphere of it in water absorbs with its most prominent peak at 2.04 eV, where its cross-section for each volume is 36 μm² per μm³ and ε is −2.8 + 5.7i for the polarisation that absorbs most. The sphere's plasmon needs ε₁ near −3.5 and a small ε₂.", "From 5.19 eV to 7.33 eV, ε₁ is negative for one polarisation and positive for another. But to count as hyperbolic it has to be larger in size than ε₂ in both, and no such range is 0.05 eV wide. Within that stretch it comes nearest at 7.16 eV, where ε is 0.92 + 8.4i along a, −1.7 + 8.6i along b and −0.26 + 8.5i along c."]}, "run_times": {"this_property": ["r²SCAN single point with independent-particle optics (6 atoms, 960 k-points, 39 empty bands): 26 min on 4 vCPUs (Intel Xeon)."]}}